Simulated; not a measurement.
{"formula": "SrNi2SnSb", "space_group": "P4/nmm", "property": "Bader charges", "method": {"name": "r²SCAN, with Bader's analysis of the density", "program": "our DFT code", "known_error": "In our tests on over 100 crystals, our DFT code's and VASP's mean charges of an element differed by 0.01 e in the median, and by about 0.3 e at most, in perchlorates, where our DFT code's match a calculation with all the electrons."}, "notes": ["Sites are numbered by element in the order of the structure's list, and are given only where an element's atoms differ by 0.05 e or more.", "A Bader charge is not an oxidation state: in a salt it's usually smaller, and in an alloy it also counts how the atoms share the space.", "Our own script averages the atoms' charges, and gives any maximum of the density on a bond between two like atoms of a non-metal or metalloid to those atoms.", "Electrons between the atoms, as in an electride, count as an atom's unless the density has a maximum there.", "The values leave out spin–orbit coupling."], "values": {"mean_charges_e": {"Sr": 1.38, "Ni": -0.43, "Sn": -0.05, "Sb": -0.47}, "charges_of_unlike_sites_e": {"Ni1": -0.26, "Ni2": -0.6}, "mean_basin_volumes_Å3": {"Sr": 18.3, "Ni": 16.7, "Sn": 23.7, "Sb": 26.9}}, "structure": {"origin_choice": 2, "cell": {"a": 4.44, "c": 10.387}, "sites": [["Sr", "2c", 0.25, 0.25, 0.2412], ["Ni", "2a", 0.75, 0.25, 0], ["Ni", "2c", 0.25, 0.25, 0.6297], ["Sn", "2b", 0.75, 0.25, 0.5], ["Sb", "2c", 0.25, 0.25, 0.8761]], "relaxed_in": "r²SCAN", "starting_structure": "a calculated one from the Open Quantum Materials Database"}, "ground_state": {"method": "r²SCAN", "program": "our DFT code", "energy_above_hull_meV_per_atom": 46, "magnetic_order": "none"}, "run_times": {"this_property": ["Our DFT code, r²SCAN single point with Bader charges (10 atoms, 432 k-points): 46 s on 4 vCPUs (AMD EPYC)."]}}